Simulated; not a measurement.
{"formula": "C9H5FN2O3", "space_group": "P2_1/c", "property": "orbital make-up of the electronic states", "method": {"name": "r²SCAN+rVV10, with Löwdin's projections of the states", "program": "our DFT code", "known_error": "In our tests on 61 crystals, our DFT code and VASP agreed within 0.05 eV on a centre and 1 point on a share nine times in ten, but another choice of orbitals often changes a share by 10 to 60% of itself, and typically moves a centre by 0.1 eV, or by 0.3 for an early metal's d and 0.7 for a metal's p."}, "notes": ["Our DFT code projects the states on free atoms' orbitals, made orthogonal by Löwdin's method, and our own script averages over energy, so counts and shares are approximate.", "A shell's centre is the mean energy of the middle 80% of its filled states, over all its element's atoms, and its marks are the means around their 10% and 90% points. Its count includes its share of the bonds, so a formally empty shell has one too.", "What a shell has below the lowest energy that is counted, as in the 2s bands of N, O and F, is left out, so its count can be short.", "Energies are from the valence-band top, and states are counted down to −12 eV. A shell may have gaps between its marks, so its centre is a mean and needn't be a level. Weight in a distant band can pull a mark far out, and the centre too.", "The shares of the highest filled and the lowest empty state are means over any states that are degenerate with them. Those within 0.3 eV can differ, since a flatter band nearby can outweigh that state.", "The rest of the states lies in shells that aren't named, such as most elements' outer s, or in no orbital, as between the atoms.", "The remaining notes are on the crystal's structure and ground state.", "In a crystal of molecules, the gap in r²SCAN+rVV10 was typically 35 to 45% narrower than by G₀W₀ in our tests."], "caution": "The crystal's structure or ground state is in some doubt; see the notes after the results.", "values": {"filled_shells": {"C 2p": {"electrons_per_atom": 2.7, "centre_eV": -4.67, "lower_mark_eV": -9.7, "upper_mark_eV": -0.6}, "H 1s": {"electrons_per_atom": 0.7, "centre_eV": -5.64, "lower_mark_eV": -9.7, "upper_mark_eV": -2.7}, "O 2p": {"electrons_per_atom": 4.2, "centre_eV": -3.99, "lower_mark_eV": -8.4, "upper_mark_eV": -1.2}, "N 2p": {"electrons_per_atom": 2.5, "centre_eV": -5.11, "lower_mark_eV": -8.7, "upper_mark_eV": -1.2}, "F 2p": {"electrons_per_atom": 5.3, "centre_eV": -5.51, "lower_mark_eV": -8.8, "upper_mark_eV": -2.7}}, "shares_within_0.3_eV_of_the_valence_band_top_percent": {"C 2p": 87, "F 2p": 6, "N 2p": 3, "O 2p": 3, "the rest": 1}, "shares_within_0.3_eV_of_the_conduction_band_bottom_percent": {"O 2p": 48, "N 2p": 29, "C 2p": 21, "the rest": 2}, "shares_of_the_highest_filled_state_percent": {"C 2p": 86, "F 2p": 5, "O 2p": 5, "N 2p": 2, "the rest": 1}, "shares_of_the_lowest_empty_state_percent": {"O 2p": 48, "N 2p": 29, "C 2p": 20, "the rest": 3}}, "structure": {"cell": {"a": 10.436, "b": 6.908, "c": 11.93, "beta": 110.02}, "sites": [["C", "4e", 0.0436, 0.2094, 0.4095], ["C", "4e", 0.0669, 0.0517, 0.3468], ["C", "4e", 0.1218, 0.2277, 0.5283], ["C", "4e", 0.1656, 0.5854, 0.9033], ["C", "4e", 0.2208, 0.0931, 0.5881], ["C", "4e", 0.241, 0.566, 0.0238], ["C", "4e", 0.2889, 0.1082, 0.7173], ["C", "4e", 0.3572, 0.2356, 0.2921], ["C", "4e", 0.3947, 0.1952, 0.9059], ["H", "4e", -0.0368, 0.1873, 0.8693], ["H", "4e", 0.0052, 0.0357, 0.2537], ["H", "4e", 0.1838, 0.7076, 0.854], ["H", "4e", 0.3153, 0.6749, 0.0696], ["H", "4e", 0.4493, 0.2419, 0.4919], ["O", "4e", 0.354, 0.0139, 0.9028], ["O", "4e", 0.373, 0.0203, 0.1535], ["O", "4e", 0.4514, 0.5622, 0.8406], ["N", "4e", 0.286, 0.5424, 0.2831], ["N", "4e", 0.3953, 0.0526, 0.2597], ["F", "4e", 0.0968, 0.1244, 0.0913]], "relaxed_in": "r²SCAN+rVV10", "starting_structure": "a measured one from the Crystallography Open Database"}, "ground_state": {"method": "r²SCAN+rVV10", "program": "our DFT code", "energy_above_hull_meV_per_atom": 523, "magnetic_order": "none"}, "notes_on_the_results": {"notes": ["The remaining notes are on the crystal's structure and ground state.", "Its volume ends 6% smaller and its cell's a ends 6% shorter than in the measured structure from which it began. The calculation leaves out thermal and zero-point expansion."]}, "run_times": {"this_property": ["Our DFT code, r²SCAN+rVV10 single point with density of states (80 atoms, 36 k-points, 240-point k-mesh for the density of states): 12 min on 16 vCPUs (Intel Xeon)."]}}